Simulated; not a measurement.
{"formula": "Li5ReO6", "space_group": "C2/m", "property": "point defect", "of": {"defect": "interstitial O"}, "method": {"name": "r²SCAN supercell at one k-point, searched from several starting structures in PBEsol, relaxed in VASP, given its energies by single points in our DFT code, corrected for its size, and set against HSE06's band edges", "program": "VASP 6.6.1 for the supercells' structures, with our DFT code for their energies, our DFT code for the band edges and the permittivity, our DFT code for the search for higher spins, and pydefect 0.10.1 for the correction", "known_error": "This sort of defect wasn't checked systematically, but donors' levels deeper than 0.1 eV were 0.4 eV from measured ones on average, and anion vacancies' 0.6 eV; formation energies were 0.5 eV off for Schottky and Frenkel pairs, nearly all in halides, and a like calculation of neutral oxygen vacancies was 0.8 eV off. All those tests but the oxygen vacancies' had VASP's energies for the supercells, and not our DFT code's. For those energies the cells weren't relaxed again in our DFT code, which would usually change the energies only slightly. A capture's relaxation and emission peak are more sensitive to that."}, "notes": ["Charges from +4 to −2 were calculated, in a supercell of 96 atoms whose images lie 10.0 Å apart. There, at one mean-value k-point, away from Γ, VASP relaxed 23 defect structures with PBEsol, and then, with r²SCAN, the best at each charge that the defect held. A relaxation stops, often at its first step in the second functional, once it is predicted to gain under 4 meV more in the first or 8 meV in the second, and that gain is counted. One that runs out of steps may have up to 50 meV left. The size correction (after Kumagai and Oba) uses a static permittivity of 18 to 25 by axis.", "The remaining notes are on the crystal's structure and ground state.", "The gap in r²SCAN is typically 20 to 30% too narrow, by our tests."], "caution": "Some of these results are doubtful; see the notes after them.", "values": {"host_band_gap_eV": 3.6, "stable_charges": null, "transition_levels": [{"charges": "+4/+3", "above_valence_band_eV": null, "below_conduction_band_eV": null}, {"charges": "+3/+2", "above_valence_band_eV": null, "below_conduction_band_eV": null}, {"charges": "+2/+1", "above_valence_band_eV": 0.83, "below_conduction_band_eV": 2.77}, {"charges": "+1/0", "above_valence_band_eV": 2.26, "below_conduction_band_eV": 1.34}], "formation_energy_with_fermi_level_at_valence_band_top_eV": {"+4": null, "+3": -0.56, "+2": 0.19, "+1": 1.02, "0": 3.28}, "formation_energy_with_fermi_level_in_mid_gap_eV": 2.82, "growth_for_these_energies": {"favours_the_defect": "most", "chemical_potentials_from_elements_at_0_K_eV": {"O": -1.1}, "in_equilibrium_with": ["O₂ gas at 1000 K and 1 bar"]}, "opposite_growth": {"chemical_potentials_from_elements_at_0_K_eV": {"O": -3.11}, "in_equilibrium_with": ["elemental Re", "solid Li₂O from the Materials Project"], "adds_to_formation_energy_eV": 2.01}, "unpaired_electrons": {"+4": 2, "+3": 1, "+2": 0, "+1": 1, "0": 0}, "capture_of_a_carrier": {"charge_before": 0, "captures": "hole", "zero_phonon_line_eV": 2.26, "relaxation_energy_eV": 1.13, "mean_phonon_energy_meV": 75, "huang_rhys_factor": 15.1, "classical_barrier_to_nonradiative_capture_eV": 0.28, "emission_peak_if_radiative_eV": 1.13, "emission_width_at_300_K_eV": 0.73}}, "structure": {"cell": {"a": 5.029, "b": 8.676, "c": 4.997, "beta": 110.03}, "sites": [["Li", "2a", 0, 0, 0], ["Li", "4g", 0, 0.3233, 0], ["Li", "4h", 0, 0.1663, 0.5], ["Re", "2d", 0, 0.5, 0.5], ["O", "4i", 0.2717, 0, 0.7266], ["O", "8j", 0.2304, 0.3468, 0.734]], "relaxed_in": "r²SCAN", "starting_structure": "a measured one from the Crystallography Open Database"}, "ground_state": {"method": "r²SCAN", "program": "our DFT code", "energy_above_hull_meV_per_atom": 0, "magnetic_order": "none"}, "notes_on_the_results": {"notes": ["Aligned by the mean electrostatic potential, HSE06's valence-band top lies 0.75 eV below r²SCAN's, and its conduction-band bottom 0.28 eV above r²SCAN's, whose gap is 2.57 eV with the supercell's settings. These values leave out spin–orbit coupling, which narrows the ground state's gap by 0.08 eV. Unless it is said below, a deep level stays put while those edges move, so its depth changes by that edge's shift.", "The formation energies and levels are from single points in our DFT code with r²SCAN, at the same k-point, on the structures that VASP relaxed: the perfect cell's and the defect's at charges of +4, +3, +2, +1, 0 and −2. The elements' energies are our DFT code's too, as the chemical potentials are. The structures, the spins, the orbitals that decide which states count and the relaxation that follows a capture are VASP's. So are r²SCAN's own gap and band edges above, and the energy by which the perfect crystal traps a carrier, which therefore compares only roughly with the energies here.", "It isn't known whether the defect can turn negative.", "At a charge of 0, it has 1 O at 1.41 Å. At a charge of +1, with one unpaired electron and 79% of the atoms' spin on two O, it has 1 O at 1.32 Å. At a charge of +2, it has 2 O at 1.37 to 1.63 Å. At a charge of +3, with one unpaired electron and 67% of the atoms' spin on three O, it has 2 O at 1.34 to 1.49 Å. At a charge of +4, with two unpaired electrons and 68% of the atoms' spin on three O, it has 2 O at 1.32 to 1.46 Å.", "From its element at 0 K, whatever else that would form, it costs 1.10 eV less.", "Where a closed shell's last filled and first empty orbitals lay close in energy and were at least partly localised, our DFT code relaxed it in r²SCAN both without spin and as a triplet. For the charge of +4, where they lay 0.18 eV apart, the triplet was then relaxed in VASP too, and there it lies 0.25 eV lower than the closed shell, and so takes its place. For the charge of −2, where they lay 0.50 eV apart, the triplet puts an electron into the conduction band, and so isn't counted as a state of the defect; its total energy is 0.70 eV lower than the closed shell's. With the true, wider gap the defect might hold such a triplet, so the spin at −2 is unsure in r²SCAN. No state with opposed spins and no net moment was sought.", "For the charge of −2 the higher spin is passed over only for how its spread carriers are counted. With the true, wider gap the defect might hold them otherwise than in r²SCAN, and that spin might then be the lower. So the energy at a charge of −2 turns on that, and isn't settled.", "At a charge of 0 the defect can capture a hole from the valence-band top, which frees 2.26 eV. The atoms then move, by 1.8 amu^½ Å in mass-weighted distance, and give 1.13 eV to phonons, so the emission peaks at 1.13 eV. Of that relaxation, 0.41 eV is the correction for the cell's size, mostly for the ions' polarisation beyond it. The motion and its forces are only those within the cell. By the forces that set off that motion, the phonons' mean energy is 75 meV, and so the Huang–Rhys factor is 15. That makes the band 0.69 eV wide at half its height in the cold, and 0.73 eV at 300 K. The two states' parabolas cross 0.28 eV up, which is the classical barrier to capture without light. Any error in HSE06's gap passes into these energies. Stiff modes rule the phonons' mean energy, so the Huang–Rhys factor is a lower bound. The hole is taken from its band's edge, though by this method it first traps itself in this crystal, by 0.87 eV, which would lower the zero-phonon line by as much. In our tests in GaN, this method's emission peaks were 0.15 to 0.9 eV too low.", "This method gives each carrier all of its band edge's move from r²SCAN to HSE06, or none of it, though a carrier may really take a part. Carriers that several atoms near the defect share are given none, which may leave the calculated state too low at a charge of +4 and +3. So the energy at a charge of +4 turns on that, and isn't settled. That leaves the list of stable charges and the levels (+4/+3) and (+3/+2) unsettled.", "These numbers aren't settled, and are only for information. The charges that came out stable are +4, +3, +2, +1 and 0.", "O₂ is taken as no richer than at 1000 K and 1 bar, and all else is at 0 K. With the Fermi level near enough to the valence-band top its energy may be below zero, and if so it would form until it had pushed the Fermi level back.", "The size correction reaches 1.7 eV, so the energy at a charge of +4 is less sure. By this method, the last hole at a charge of +4, +3 and +2 is bound hardly more deeply, if at all, than one that traps itself in the perfect crystal, which gains 0.87 eV with its self-interaction avoided. So it may belong or pass to the host, and those charges may not be stable. The charge +2 is stable by only 0.04 eV, which is within this method's error, so it may not be stable at all. Each charge's spin was chosen at a k-point that splits degenerate levels, and in PBEsol unless another came close there or a triplet was run as above, so a higher one may be the true one. Only its likeliest places were calculated, so a lower one may have been missed. Only the nearest neighbours are listed, so longer bonds may be left out. HSE06 often makes so wide a gap too narrow, by a few tenths of an eV or, in the widest, by over 2 eV, so levels may lie further from one edge or both than is given, and one just inside the true gap may be missed. The edges' error also passes into the formation energies of charged states, and of those with a shallow or localised carrier.", "At one or more charges, the potentials at the distant atoms, on which the correction for the supercell's size is aligned, disagree among themselves. So that correction is unusually uncertain there, and the values that it's likeliest to spoil aren't given."]}, "run_times": {"this_property": ["Our DFT code, r²SCAN single point (12 atoms, 100 k-points): 5 s on 4 vCPUs (AMD EPYC).", "Our DFT code, HSE06 single point with band energies (12 atoms, 100 k-points, bands at 6 k-points): 57 s on 16 vCPUs (Intel Xeon).", "Our DFT code, r²SCAN single point with band energies (12 atoms, 6×6×6 k-mesh, bands at 4 k-points): 5 s on 4 vCPUs (AMD EPYC).", "Our DFT code, r²SCAN DFPT Γ-point phonons, permittivity and Born charges with their ground state (12 atoms, 135 k-points, further k-points of its own for the field's response): 17 s on 16 vCPUs (AMD EPYC).", "pydefect, finite-size charge corrections, 28 runs: 2 to 4 s each on 4 vCPUs, summing to 74 s.", "Our DFT code, r²SCAN relaxation of a supercell's atoms, to compare its spins, 4 runs (97 atoms, 1 k-point): from 52 s (3 steps) to 25 min (spin-polarised, 16 steps) on 4 vCPUs (Intel Xeon), summing to 32 min.", "Our DFT code, r²SCAN single point, 7 runs (1 k-point): from 45 s to 81 s (both of those: 97 atoms, spin-polarised, charged cell) on 4 vCPUs (Intel Xeon), summing to 7.7 min.", "Its runs, timed or not, include those on the perfect crystal, and any on an element, but not those behind its hull of competing phases."]}}